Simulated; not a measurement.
{"formula": "Ge(SeO3)2", "space_group": "P2_1/c", "property": "core-level shift in X-ray photoemission", "of": {"line": "Ge 3d", "reference": "germanium, in space group 227"}, "method": {"name": "r²SCAN without spin–orbit coupling, with a core electron taken out of one atom in a supercell of 36 atoms, and the valence electrons relaxed (ΔSCF). Our own script subtracts the reference crystal's result", "program": "VASP 6.6.1, with our DFT code and pydefect 0.10.1 for a charged supercell's images", "known_error": "In our tests on 16 lines of oxides with a gap, 11 shifts were 0.4 to 1.5 eV above the measured ones, by 1.1 on average, and the others, which were Ti's and those of the narrow-gap Bi₂O₂Se, were up to 0.8 below them."}, "notes": ["The hole leaves the supercell charged. The screening part includes a correction of +0.78 eV for its periodic images, with the electrons' permittivity of 3.1 to 3.6 that our DFT code gives in r²SCAN.", "Where Ge is bonded to oxygen or fluorine, as here, its line is less sure than usual. In our tests on oxides, a second code's shifts differed from VASP's by 0.3 to 0.5 eV.", "Counted from the valence band's top, as the known error's measurements of such crystals are too, a shift tells as much of that top as of the atom's charge. Counted from the Fermi level, as most spectra are, the line would lie higher by up to that top's real distance from the conduction band. The top is r²SCAN's, whose error differs between kinds of state, so a small shift between two crystals with unlike tops may be the functional's.", "The reference is counted from its valence band's top, so the shift is higher than it would be from its Fermi level, by up to its gap. The reference's hole is corrected for its periodic images, and that is subtracted with it.", "A positive shift is a higher binding energy than the reference's. The initial-state part is from the level's depth in the ground state, and the screening part is positive where the hole is screened less well than in the reference. Satellites, vibrations and surfaces are left out.", "The level's depth is from the crystal's own cell, and the screening part from two runs of the supercell with the same settings, with the hole and without. There the hole's atom is a species of its own, and the others may have softer PAW files.", "The reference was calculated at its measured structure.", "The remaining notes are on the crystal's structure and ground state.", "The gap in r²SCAN is typically 20 to 30% too narrow, by our tests."], "structure": {"cell": {"a": 5.067, "b": 6.879, "c": 8.83, "beta": 124.1}, "sites": [["Ge", "2a", 0, 0, 0], ["Se", "4e", 0.3106, 0.1727, 0.7964], ["O", "4e", 0.1951, 0.0891, 0.242], ["O", "4e", 0.2882, 0.7128, 0.5872], ["O", "4e", 0.2839, 0.1604, 0.9828]], "relaxed_in": "r²SCAN", "starting_structure": "a calculated one from the Materials Project"}, "values": {"binding_energy_from_the_valence_band_top_eV": 29.01, "binding_energy_shift_eV": -0.35, "initial_state_part_eV": -1.36, "screening_part_eV": 1.02, "counted_from": "the valence band's top", "reference_counted_from": "the valence band's top"}, "ground_state": {"method": "r²SCAN", "program": "our DFT code", "energy_above_hull_meV_per_atom": 0, "magnetic_order": "none"}, "run_times": {"this_property": ["Our DFT code, r²SCAN DFPT permittivity and Born charges with their ground state (18 atoms, 40 k-points, further k-points of its own for the field's response): 12 s on 16 vCPUs (AMD EPYC).", "Our DFT code, r²SCAN DFPT permittivity and Born charges with their ground state (2 atoms, 9×9×9 k-mesh, further k-points of its own for the field's response): 6 s on 4 vCPUs (AMD EPYC).", "pydefect, image-charge correction, 2 runs: 2 to 3 s each on 4 vCPUs (AMD EPYC).", "Its runs, timed or not, include those on its reference."]}}